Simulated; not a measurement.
{"formula": "LiHSO4", "space_group": "P2_1/c", "property": "Seebeck coefficient against doping and temperature", "of": {"carriers": "electrons"}, "method": {"name": "Boltzmann equation at a constant relaxation time, on HSE06's bands with spin–orbit coupling, as our own script fitted them to its levels and r²SCAN's", "program": "The DFT code and BoltzTraP2 26.3.1", "known_error": "In our only tests with gaps over 1 eV in r²SCAN, on three oxides and TiCoSb, whose gaps reach 2.2 eV, it fell short of all 14 measured coefficients, typically by a third. Our checks add no k-points between the lines that a note describes, so a value can occasionally be off by several times what they show, above all where many bands cross near an edge, as in a supercell."}, "notes": ["Each mass is that of one parabolic band with as many electrons and the same conductivity or Seebeck coefficient.", "The values without an axis are for grains of all orientations side by side. In so low a symmetry the axes are the conductivity's principal ones, which are found anew at each doping and temperature.", "While one sign of carrier conducts, the coefficient depends on how the relaxation time changes with energy, and not on its length. The second set of values has scattering in proportion to the density of states, which in doped crystals missed measurements by more, nearly always falling short, and sometimes had the wrong sign.", "The highest power factor is sought among the dopings of 10¹⁷ to 10²¹ per cm³ that give the coefficient the carriers' own sign, and leave the Fermi level within 0.5 eV of the gap.", "Doping only moves the Fermi level in the static crystal's bands, which is crude at 10²¹ per cm³. Phonon drag and polarons are left out, and whether the crystal can be so doped or so heated isn't calculated.", "The remaining notes are on the crystal's structure and ground state.", "The gap in r²SCAN+rVV10 is typically 20 to 30% too narrow, by our tests."], "values": {"net_doping_per_cm3": [1e+18, 1e+19, 1e+20, 1e+21], "seebeck_coefficient_microvolt_per_K": {"300 K": [-427, -234, -81, null], "600 K": [-517, -321, -142, null], "900 K": [-571, -374, -186, null]}, "seebeck_coefficient_with_scattering_by_density_of_states_microvolt_per_K": {"300 K": [-383, -193, -54, null], "600 K": [-471, -276, -104, null], "900 K": [-522, -325, -143, null]}, "seebeck_coefficient_by_axis_microvolt_per_K": {"best conducting": {"300 K": [-427, -235, -81, null], "600 K": [-518, -322, -143, null], "900 K": [-572, -375, -188, null]}, "second": {"300 K": [-427, null, -81, null], "600 K": [-517, -321, -142, null], "900 K": [-571, -374, -187, null]}, "third": {"300 K": [-427, -234, -80, null], "600 K": [-516, -320, -140, null], "900 K": [-569, -372, -184, null]}}, "conductivity_over_relaxation_time_1e18_per_ohm_m_s": {"300 K": [0.047, 0.46, 4.5, null], "600 K": [0.045, 0.45, 4.4, null], "900 K": [0.044, 0.44, 4.4, null]}, "conductivity_over_relaxation_time_by_axis_1e18_per_ohm_m_s": {"best conducting": {"300 K": [0.05, 0.5, 4.9, null], "600 K": [0.049, 0.49, 4.8, null], "900 K": [0.048, 0.48, 4.8, null]}, "second": {"300 K": [0.045, null, 4.4, null], "600 K": [0.044, 0.44, 4.3, null], "900 K": [0.043, 0.43, 4.2, null]}, "third": {"300 K": [0.044, 0.44, 4.2, null], "600 K": [0.043, 0.43, 4.2, null], "900 K": [0.042, 0.41, 4.0, null]}}, "fermi_level_above_the_conduction_band_bottom_eV": {"300 K": [-0.06, 0.0, 0.12, null], "600 K": [-0.18, -0.06, 0.11, null], "900 K": [-0.32, -0.14, 0.08, null]}, "conductivity_mass_in_electron_masses": {"300 K": [0.61, 0.61, 0.62, null], "600 K": [0.62, 0.62, 0.63, null], "900 K": [0.63, 0.64, 0.65, null]}, "seebeck_mass_in_electron_masses": {"300 K": [0.6, 0.6, 0.6, null], "600 K": [0.6, 0.6, 0.61, null], "900 K": [0.61, 0.61, 0.61, null]}, "highest_power_factor_over_relaxation_time_1e10_W_per_m_K2_s": {"300 K": 3.2, "600 K": 9.0, "900 K": 16}, "doping_at_that_power_factor_per_cm3": {"300 K": 4e+19, "600 K": 1e+20, "900 K": 2e+20}, "seebeck_coefficient_at_that_power_factor_microvolt_per_K": {"300 K": -128, "600 K": -134, "900 K": -135}, "gap_of_these_bands_eV": 8.25}, "structure": {"cell": {"a": 4.928, "b": 7.199, "c": 8.564, "beta": 92.77}, "sites": [["Li", "4e", 0.0128, 0.1978, 0.0047], ["H", "4e", 0.3426, 0.6165, 0.2684], ["S", "4e", 0.2901, 0.5164, 0.7887], ["O", "4e", 0.1793, 0.5083, 0.6265], ["O", "4e", 0.1937, 0.1336, 0.3825], ["O", "4e", 0.2506, 0.7001, 0.8582], ["O", "4e", 0.3955, 0.0024, 0.7165]], "relaxed_in": "r²SCAN+rVV10", "starting_structure": "a calculated one from the Materials Project"}, "ground_state": {"method": "r²SCAN+rVV10", "program": "dft", "energy_above_hull_meV_per_atom": 0, "magnetic_order": "none"}, "notes_on_the_results": {"notes": ["The bands are r²SCAN's, corrected by a fit to HSE06's own levels at 38 k-points. Near the edges the fit misses a point that is left out of it by about 4 meV, on average.", "The bands have a gap of 8.25 eV, against a gap of 7.01 eV in r²SCAN with spin–orbit coupling.", "Within 0.3 eV of their bottom, the conduction bands have minima at Γ (one valley).", "The sums count the calculated bands' states within 1.2 eV of the band edges, with BoltzTraP2's limit on the Fermi function's argument (fd._FD_XMAX) set to 60. For the second set, our script finds the mean squared velocity at each energy in bins of 0.005 meV, on up to eight randomly shifted k-meshes.", "BoltzTraP2 interpolated the bands from 435 k-points that symmetry leaves distinct, and misses further points near the edges by about 1 meV. The crystal's lattice planes lie up to 8.6 Å apart, so each k-point near a band edge was put on a line of 12 across the zone, at right angles to those planes. As a check, the sums were repeated with lines of half as many, and with a Fourier series that is smoother from one line to the next, each time with other random shifts. That changes the given tables of Seebeck coefficients and conductivities by 5% or less, with a coefficient's size taken as at least 86 μV/K and at most 500. Any that it changes by over 5%, or doesn't give, is null, as is an axis's coefficient wherever its conductivity is. So is any mass or power factor that rests on one, or itself changes by over 10%, or whose best doping isn't settled.", "A Seebeck coefficient is also null where the Fermi level would lie over 0.5 eV beyond the gap, which wasn't calculated."]}, "run_times": {"this_property": ["r²SCAN single point (28 atoms, 36 k-points): 14 s on 4 vCPUs (Intel Xeon).", "r²SCAN single point (28 atoms, 144 k-points): 18 s on 16 vCPUs (Intel Xeon).", "r²SCAN single point with band energies, 2 runs (28 atoms, 36 k-points): 5 s (bands at 28 k-points) and 21 s (bands at 91 k-points) on 16 vCPUs.", "r²SCAN+SOC single point with band energies, 4 runs (28 atoms, 36 k-points): from 28 s (bands at 8 k-points) to 58 s (bands at 82 k-points) on 16 vCPUs (Intel Xeon), summing to 2.7 min.", "Gaussian-process model of a hybrid's correction to the bands, 3 runs: 1 s each on 4 vCPUs (AMD EPYC), summing to 3 s.", "HSE06+SOC single point with band energies, 3 runs (28 atoms, 18 k-points, light settings): from 2.5 min (bands at 9 k-points) to 2.8 min (bands at 12 k-points) on 16 vCPUs (Intel Xeon), summing to 8.1 min.", "r²SCAN+SOC single point with band energies, 3 runs (28 atoms, 36 k-points, bands at 104 k-points): 1.9 to 4.2 min each on 16 vCPUs (Intel Xeon), summing to 8.4 min.", "BoltzTraP2, band interpolation and Boltzmann transport, 3 runs (28 atoms, 14 bands): from 30 s to 33 s (both of those: 435 irreducible k-points) on 4 vCPUs (AMD EPYC), summing to 96 s.", "BoltzTraP2, band interpolation and search for valleys (28 atoms, 14 bands, 129 irreducible k-points): 6 s on 4 vCPUs (AMD EPYC).", "Together these used 5.5 vCPU-hours."]}}